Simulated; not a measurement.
{"formula": "MgMoO4", "space_group": "P2/c", "property": "spin–orbit splittings at the band edges", "method": {"name": "r²SCAN with spin–orbit coupling", "program": "dft", "known_error": "In our tests on 11 semiconductors with no atom heavier than tellurium, r²SCAN's split-off energies were typically 5% under the measured ones (in Carrier and Wei, arXiv:cond-mat/0403409), while its gaps are usually too narrow, and its spin splittings have had only one test against measurement (Sakano et al., arXiv:1205.3005)."}, "notes": ["The bands, and so the gap, were made self-consistent with spin–orbit coupling, with no atom moved.", "The crystal has an inversion, which with time reversal keeps every level twofold, so no band's spins are split.", "Coordinates of k are in the reciprocal axes of the conventional cell.", "The remaining notes are on the crystal's structure and ground state.", "The gap in r²SCAN is typically 20 to 30% too narrow, by our tests."], "caution": "The crystal's structure or ground state is in some doubt; see the notes after the results.", "values": {"r²SCAN_gap_without_the_coupling_eV": 2.91, "r²SCAN_gap_with_the_coupling_eV": 2.91, "valence_top_at": "zone-boundary point k = (0.5, 0, 0)", "conduction_bottom_at": "zone-boundary point k = (0, 0.5, 0)", "valence_spin_splitting_meV": 0, "valence_spin_splitting_coefficient_α_eV_Å": 0, "conduction_spin_splitting_meV": 0, "conduction_spin_splitting_coefficient_α_eV_Å": 0}, "measured": ["Measured on MgMoO4 (C2/m): band gap 4.97 eV (single crystal, optical absorption edge).", "Measured on MgMoO4 (C2/m): optical gap 4.97 eV (the energy at which the edge's Urbach tails converge, from 100 to 500 K, by optical absorption, on a single crystal)."], "structure": {"cell": {"a": 4.69, "b": 5.701, "c": 4.884, "beta": 89.97}, "sites": [["Mg", "2e", 0, 0.1768, 0.25], ["Mo", "2f", 0.5, 0.6895, 0.25], ["O", "4g", 0.2438, 0.1217, 0.5975], ["O", "4g", 0.2836, 0.3932, 0.0592]], "relaxed_in": "r²SCAN", "starting_structure": "a calculated one from the Materials Cloud three-dimensional crystals database, as copied in the data set Massive Atomic Diversity"}, "ground_state": {"method": "r²SCAN", "program": "dft", "energy_above_hull_meV_per_atom": 6, "magnetic_order": "none"}, "notes_on_the_results": {"notes": ["Without the coupling, neither edge is a threefold level that lies clear of the other bands, so no split-off energy is given.", "The remaining notes are on the crystal's structure and ground state.", "The crystal lies 6 meV per atom above another structure of this formula, a measured one (COD 2300504) in space group C2/m."]}, "run_times": {"this_property": ["r²SCAN+SOC single point with band energies (12 atoms, 72 k-points, with a search for the band edges): 60 s on 16 vCPUs (AMD EPYC)."]}}